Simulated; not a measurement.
{"formula": "FeB", "space_group": "Pnma", "property": "a calculation that gave no result", "of": "relaxed structure and ground state", "method": {"name": "r²SCAN-L", "program": "VASP 6.6.1", "in_general": "The crystal is relaxed with density functional theory in VASP, a plane-wave PAW code, using r²SCAN-L, a meta-GGA functional that takes the density's Laplacian in place of the orbitals' kinetic energy, with spin. DFT starts from a learned potential's guess (PET-MAD or PET-OMat) where that lies near the starting structure, and from the starting structure too where the guess goes far. A few collinear magnetic orders are tried wherever a moment survives, and the relaxation keeps the starting symmetry unless such an order lowers it. All this is at 0 K, for perfectly ordered crystals, without zero-point energy, spin–orbit coupling, a Hubbard U or long-range dispersion forces. VASP gives the energies, forces and stresses, and our own optimiser moves the atoms and the cell, with the stress corrected for the finite cutoff. With moments it converges badly in VASP at these settings. In our tests on 16 small magnets a tenth of its runs failed, and only four crystals had a result after four or more hours on 16 CPUs. Four elements that it doesn't take here converged in it to energies that seem too low by over 0.1 eV per atom, and a compound could do the same."}, "notes": ["Its times may leave out other runs that it had begun."], "structure": {"relaxed_in": null, "starting_structure": "a measured one from the Crystallography Open Database", "before_relaxation": {"space_group": "Pnma", "cell": {"a": 5.502, "b": 2.948, "c": 4.06}, "sites": [["Fe", "4c", 0.1771, 0.25, 0.1199], ["B", "4c", 0.0363, 0.25, 0.6141]]}}, "notes_on_the_results": {"notes": ["The electrons settled in another state when the bands were calculated."]}, "run_times": {"this_calculation": ["VASP, r²SCAN-L single point, 13 runs (8 atoms, light settings): from 2.6 min (360 k-points) to 13 min (300 k-points, spin-polarised) on 4 vCPUs (AMD EPYC), summing to 90 min.", "VASP, r²SCAN-L single point, 18 runs (spin-polarised): from 2.4 min (8 atoms, 360 k-points, light settings) to 88 min (16 atoms, 352 k-points) on 16 vCPUs, summing to 5.3 h.", "The learned potential PET-OMat, finite-difference Hessian to precondition DFT's relaxation, 7 runs: from 9 s to 13 s (both of those: 16 atoms) on 4 vCPUs (AMD EPYC), summing to 78 s.", "VASP, r²SCAN-L relaxation (8 atoms, 320 k-points, spin-polarised, 6 steps): 42 min on 16 vCPUs (Intel Xeon).", "VASP, r²SCAN-L relaxation, 5 runs (16 atoms, spin-polarised): from 49 min (150 k-points, 5 steps) to 1.7 h (352 k-points, 3 steps) on 32 vCPUs, summing to 6.2 h.", "VASP, r²SCAN-L relaxation, with its SCF unconverged, 2 runs (8 atoms, 700 k-points, spin-polarised): 36 to 70 min each on 16 vCPUs.", "VASP, check of an input that wasn't run, unfinished: 2 s on 16 vCPUs (Intel Xeon).", "VASP, r²SCAN-L single point with band energies, 3 runs (16 atoms, 352 k-points, bands at 258 k-points, spin-polarised): 24 to 41 min each on 32 vCPUs (AMD EPYC), summing to 94 min.", "Together these used 379 vCPU-hours."]}}